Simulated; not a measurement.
{"formula": "Ba2Ag12In7", "space_group": "P-6", "property": "electric field gradients and quadrupole couplings", "method": {"name": "r²SCAN", "program": "dft", "known_error": "In our tests on 74 crystals, 83 quadrupole couplings of various elements lay typically 10% from the measured ones, and within 25% four times in five, though small ones can be far off."}, "notes": ["The gradients are for atoms at rest. Vzz is the tensor's principal value of largest size. A coupling is the size of eQVzz/h, for the isotope's tabulated quadrupole moment Q (Stone, IAEA, INDC(NDS)-0833, 2021). A site's number counts its element's sites in the structure's order.", "Spin–orbit coupling is left out, which can move the gradients at and beside In. In our tests it moved some heavy elements' by next to nothing, and Bi's in Bi₂Se₃ by over half."], "caution": "Some of these results are doubtful; see the notes after them.", "values": {"sites": {"Ba1": {"Vzz_1e21_V_per_m2": 6.96, "asymmetry": 0.0, "isotope": "137Ba", "quadrupole_coupling_size_MHz": 39.7, "highest_NQR_line_MHz": 19.9}, "Ba2": {"Vzz_1e21_V_per_m2": -4.26, "asymmetry": 0.0, "isotope": "137Ba", "quadrupole_coupling_size_MHz": 24.3, "highest_NQR_line_MHz": 12.2}, "Ag1": {"Vzz_1e21_V_per_m2": 4.63, "asymmetry": 0.0}, "Ag2": {"Vzz_1e21_V_per_m2": -3.42, "asymmetry": 0.54}, "Ag3": {"Vzz_1e21_V_per_m2": 6.64, "asymmetry": 0.65}, "Ag4": {"Vzz_1e21_V_per_m2": 3.59, "asymmetry": 0.84}, "In1": {"Vzz_1e21_V_per_m2": -6.85, "asymmetry": 0.0, "Vzz_axis": "along c", "isotope": "115In", "quadrupole_coupling_size_MHz": 128, "highest_NQR_line_MHz": 21.3}, "In2": {"Vzz_1e21_V_per_m2": -5.59, "asymmetry": 0.32, "Vzz_axis": "at right angles to c", "isotope": "115In", "quadrupole_coupling_size_MHz": 104, "highest_NQR_line_MHz": 17.3}, "In3": {"Vzz_1e21_V_per_m2": -4.85, "asymmetry": 0.41, "Vzz_axis": "at right angles to c", "isotope": "115In", "quadrupole_coupling_size_MHz": 90.5, "highest_NQR_line_MHz": 14.9}}}, "structure": {"cell": {"a": 10.858, "c": 4.62}, "sites": [["Ba", "1a", 0, 0, 0], ["Ba", "1d", "1/3", "2/3", 0.5], ["Ag", "3j", 0.1822, 0.371, 0], ["Ag", "3j", 0.3658, 0.2023, 0], ["Ag", "3k", 0.0134, 0.748, 0.5], ["Ag", "3k", 0.5579, 0.4053, 0.5], ["In", "1e", "2/3", "1/3", 0], ["In", "3j", 0.0265, 0.515, 0], ["In", "3k", 0.2858, 0.0115, 0.5]], "relaxed_in": "r²SCAN", "starting_structure": "a calculated one from the Alexandria database"}, "ground_state": {"method": "r²SCAN", "program": "dft", "energy_above_hull_meV_per_atom": 46, "magnetic_order": "none"}, "notes_on_the_results": {"notes": ["By Löwdin's projections, In1's p orbital along the axis of Vzz holds 1.00 electrons, and the two across it 0.81 each on average; In2's p orbital along the axis of Vzz holds 0.84 electrons, and the two across it 0.77 each on average; In3's p orbital along the axis of Vzz holds 0.93 electrons, and the two across it 0.77 each on average. These counts move charge from anions to cations, so they compare only between sites with like neighbours, and to about 0.03 electron. In our tests an imbalance of under 0.2 electron followed the gradient poorly.", "At Ba1, Ba2, Ag1, Ag2, Ag3 and Ag4, a coarser mesh of k-points may change the gradient by up to a quarter, or by 0.04 × 10²¹ V/m² where it is small.", "Where the asymmetry is near 1, Vzz's sign and axis say little."]}, "run_times": {"this_property": ["r²SCAN single point with electric field gradients, 2 runs (21 atoms): 32 s (275 k-points) and 71 s (504 k-points) on 16 vCPUs (Intel Xeon).", "r²SCAN single point (21 atoms, 275 k-points): 84 s on 16 vCPUs (Intel Xeon).", "Together these used 50 vCPU-minutes."]}}